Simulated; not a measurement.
{"formula": "Rb5Au2OCl", "space_group": "Immm", "property": "refractive index and optical absorption", "method": {"name": "r²SCAN+rVV10 by independent particles, moved to HSE06's gap, without excitons, local fields, phonons or spin–orbit coupling", "program": "dft", "known_error": "In our tests on 54 crystals with direct gaps over 1.2 eV, it missed the refractive index measured below the gap by 3% on average, while Abbe numbers were about a quarter too high, and absorption near the edge was often only half the measured."}, "notes": ["If p, d or f levels of Au form a band edge, spin–orbit coupling mixes them, which can brighten a weak or forbidden transition, though not one that parity forbids, and can shrink the spread between polarisations.", "The onsets share the error of HSE06's gap. In our tests on 150 semiconductors to which it gave 1 to 4 eV, HSE06 missed the measured gap by 0.3 eV on average, and was up to about 1 eV too narrow in ionic ones.", "Coordinates of k are in the reciprocal axes of the conventional cell."], "caution": "Some of these results are doubtful; see the notes after them.", "values": {"refractive_index_at_long_wavelengths": 1.87, "electronic_permittivity": 3.51, "refractive_index_at_589_nm": 1.99, "refractive_index_at_589_nm_by_polarisation": {"along a": 1.9, "along b": 2.0, "along c": 2.07}, "birefringence_at_long_wavelengths": 0.086, "birefringence_at_589_nm": 0.172, "abbe_number": null, "onset_of_direct_absorption_at_1_per_μm_eV": 2.59, "onset_above_band_gap_eV": 0.72, "onset_of_direct_absorption_at_10_per_μm_eV": 2.98, "direct_absorption_at_589_nm_per_μm": 0.44, "efficiency_of_an_ideal_solar_cell_0.5_μm_thick_by_direct_absorption_percent": 12.0}, "structure": {"cell": {"a": 5.257, "b": 7.44, "c": 16.371}, "sites": [["Rb", "2a", 0, 0, 0], ["Rb", "8l", 0, 0.2482, 0.3827], ["Au", "4i", 0, 0, 0.2064], ["O", "2b", 0, 0.5, 0.5], ["Cl", "2d", 0.5, 0, 0.5]], "relaxed_in": "r²SCAN+rVV10", "starting_structure": "a calculated one from the Alexandria database"}, "ground_state": {"method": "r²SCAN+rVV10", "program": "dft", "energy_above_hull_meV_per_atom": 84, "magnetic_order": "none"}, "notes_on_the_results": {"notes": ["Every transition is moved up by 0.86 eV, which makes the least direct gap 1.88 eV, as in HSE06. That is also its band gap.", "The transition across r²SCAN+rVV10's least direct gap, at a point near k = (0, 0.24, 1), is weak: its Kane energy 2|p|²/m is 0.03 eV, as a mean over polarisations (0.10 along a, 0.00 along b and 0.00 along c). The first transition at that point whose mean Kane energy is 1 eV or more lies 2.49 eV higher.", "Direct absorption that is under 1 per μm, but can still matter in a thick piece, begins at the least direct gap of 1.88 eV.", "Some polarisation reaches 1 per μm at 1.95 eV, but from 2.23 to 2.56 eV none does, and only at 2.79 eV do they all. By axis, it is first reached at 1.95 eV along a, 2.70 eV along b and 2.56 eV along c. In between, the strongest absorption falls back to 0.53 per μm, at 2.47 eV.", "Up to 9 eV, the mean ε₂, smoothed by 0.1 eV, has peaks of 1.4 at 3.1 eV, 5.8 at 4.6 eV, 3.5 at 5.8 eV and 2.9 at 6.7 eV.", "Light of 589 nm lies above the direct gap, so the index there is the real part of a complex one, which we haven't tested and which can change fast with the wavelength. The mean index rises by 0.1566 from 656 to 486 nm, for an Abbe number of 6.3, which doesn't count, since the crystal absorbs at or near those wavelengths.", "Sunlight (AM1.5G) offers 17.5 mA/cm² above the band gap of 1.88 eV, of which a film 500 nm thick on a mirror, with no reflection at its front, absorbs 8.4. With only the radiative loss of a perfect absorber with that gap, a film's efficiency would be 12.0%.", "A weaker band lies below the main absorption, and the onset at 1 per μm may be either's.", "The remaining notes are on the crystal's structure and ground state.", "In our tests on compounds of Rh, Ir, Pd, Pt or Au with oxygen or a halogen, so narrow a gap in r²SCAN+rVV10 was typically 45 to 65% narrower than HSE06's, which may itself be too wide."]}, "run_times": {"this_property": ["HSE06 single point with band energies (9 atoms, 48 k-points, bands at 3 k-points): 34 s on 16 vCPUs (Intel Xeon).", "r²SCAN+rVV10 single point with independent-particle optics (9 atoms, 48 k-points, 103 bands, k·p interpolation between the k-points): 46 s on 4 vCPUs (Intel Xeon).", "r²SCAN+rVV10 single point with independent-particle optics (9 atoms, 48 k-points, 1 k-point for the optics, 16 empty bands): 32 s on 4 vCPUs (Intel Xeon).", "Together these used 14 vCPU-minutes."]}}